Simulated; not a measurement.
{"formula": "SiC", "space_group": "P6_3mc", "property": "large polarons", "method": {"name": "r²SCAN, by Fröhlich's model and Feynman's solution of it, from the band masses, the Born charges and the vibrations at Γ", "program": "dft", "known_error": "In our tests on six simple semiconductors and halides, the electrons' coupling lay within 20% of the value that follows from measurements in five (listed by Devreese, arXiv:cond-mat/0004497) and was half of it in CuCl (whose measured phonon we took from memory), and holes, edges of d or f bands and compounds of Pb, Bi or Po weren't tested."}, "notes": ["Masses are in electron masses, at the polar phonons' energy from each band edge, and α is the Fröhlich coupling. The model leaves out short-range forces, which can trap a carrier whatever its α.", "The remaining notes are on the crystal's structure and ground state.", "The gap in r²SCAN is typically 20 to 30% too narrow, by our tests."], "caution": "The crystal's structure or ground state is in some doubt; see the notes after the results.", "values": {"electron_frohlich_coupling": 0.451, "electron_polaron_binding_meV": 55, "electron_polaron_mass_m_e": 0.59, "hole_frohlich_coupling": 0.595, "hole_polaron_binding_meV": 73, "hole_polaron_mass_m_e": 1.4, "mean_longitudinal_polar_phonon_meV": 121}, "structure": {"cell": {"a": 3.079, "c": 15.106}, "sites": [["Si", "2a", 0, 0, 0], ["Si", "2b", "1/3", "2/3", 0.1668], ["Si", "2b", "1/3", "2/3", 0.8333], ["C", "2a", 0, 0, 0.3746], ["C", "2b", "1/3", "2/3", 0.0418], ["C", "2b", "1/3", "2/3", 0.7083]], "relaxed_in": "r²SCAN", "starting_structure": "a measured one from the Crystallography Open Database"}, "ground_state": {"method": "r²SCAN", "program": "dft", "energy_above_hull_meV_per_atom": 0, "magnetic_order": "none"}, "notes_on_the_results": {"notes": ["ε∞ is 6.61 and ε₀ is 9.92, and 1/ε∞ − 1/ε₀, as a mean over directions, is 0.0506. The longitudinal polar modes that screen most lie at about 121 meV.", "Electrons, at M: the conductivity mass is 0.54, and α uses ⟨√m⟩² = 0.71. Summed over the polar modes, α is 0.45, and with a mean phonon of 121 meV the length √(ħ/2mω) is 6.7 Å. The polaron is bound by 54.8 meV, and its mass is 0.59. With the band's anisotropy, the coupling adds to the polaron's mass, to first order, as α = 0.58 would in a round band. By direction and band, the masses run from about 0.27 to 3.6 or more, so one mass stands for them only roughly.", "Holes, at Γ: the conductivity mass is 1.2, and α uses ⟨√m⟩² = 1.2, over 3 bands. Summed over the polar modes, α is 0.60, and with a mean phonon of 121 meV the length √(ħ/2mω) is 5.1 Å. That is only a few atomic spacings, so the model's values are rough. The polaron is bound by 72.5 meV, and its mass is 1.4. By direction and band, the masses run from about 0.22 to 2.6 or more, so one mass stands for them only roughly.", "Each band within 0.12 eV of an edge is calculated out to 0.4 Å⁻¹ from it, and interpolated smoothly between the calculated directions. The conductivity mass is from the carriers' mean squared speed in those bands, by Boltzmann's weights. Their kT is set to two fifths of the phonons' energy, so that a parabolic band's current would be carried at that energy.", "For the coupling and the range of masses, a band is taken as a parabola in each direction, which understates α and the polaron's mass where it flattens further out. Where it doesn't reach the phonons' energy, the parabola is fitted where it comes nearest to that, and is rough. In the coupling, a split-off band counts by its Boltzmann factor at 300 K, or is left out if it's over 0.04 eV away and flat in some direction. A polaron's mass is the conductivity mass times the factor that Feynman's whole solution gives for the ellipsoid that best fits its band.", "The remaining notes are on the crystal's structure and ground state.", "One structure of this formula that might lie lower, SiC (a second form in space group R3m, with 98 atoms in its primitive cell), went uncalculated, so the energy above the hull may be too low."]}, "run_times": {"this_property": ["r²SCAN DFPT Γ-point phonons, permittivity and Born charges with their ground state (12 atoms, 128 k-points, 128-point k-mesh for the field's response in a reduced basis): 68 s on 16 vCPUs (Intel Xeon).", "r²SCAN single point with band energies, 3 runs (12 atoms, 128 k-points): from 5 s (bands at 49 k-points) to 28 s (bands at 169 k-points) on 4 vCPUs, summing to 38 s.", "Together these used 21 vCPU-minutes."]}}